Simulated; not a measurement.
{"formula": "ScPt6Cu5", "space_group": "P2/m", "property": "optical response and colour of a metal", "method": {"name": "r²SCAN", "program": "dft", "known_error": "In our tests on 21 metals, its reflectance near 633 nm missed the measured one by 4 percentage points in the median, but by 19 to 28 in copper, TiN and AuAl₂, and in an earlier test by 38 in VN."}, "notes": ["The spectrum is that of independent particles, without local fields or spin–orbit coupling. The free electrons' damping isn't calculated, but taken as 0.1 eV. The transitions between bands are smeared by 0.1 eV, and their lifetimes, which would smooth peaks and dips, are left out.", "A reflectance is a flat surface's at normal incidence, and the colour is that of its mirror reflection in daylight. They and ε are means over polarisations. The film is free-standing and has that mean ε, and the sunlight is AM1.5G. The sphere is far smaller than the wavelength, and a value for a range is a mean over photon energy.", "r²SCAN puts the filled d bands of Cu too high, so any transitions from them begin too low, in a true metal by some tenths of an eV.", "The lowest plasmon is taken as the first energy at which ε₁ rises through zero with an ε₂ under 2, or under 5 if that zero is sharp."], "values": {"unscreened_plasma_energy_of_free_electrons_eV": 5.11, "least_unscreened_plasma_energy_over_polarisations_eV": 4.54, "polarisation_of_plasmon_and_onset": "in the direction in which the crystal conducts best", "lowest_plasmon_eV": null, "interband_onset_eV": null, "reflectance_percent": {"450 nm": 54, "550 nm": 57, "633 nm": 62, "650 nm": 63}, "permittivity_at_633_nm": {"ε1": -8.0, "ε2": 19}, "interband_ε2": {"0.5 eV": 96, "0.75 eV": 55, "1 eV": 37, "1.25 eV": 32, "1.5 eV": 27, "2 eV": 18, "3 eV": 15, "5 eV": 7.0}, "plasmonic_quality_−ε1/ε2_at_633_nm": 0.42, "colour_CIELAB": {"L*": 80, "a*": 3, "b*": 3, "C*": 5}, "sunlight_absorbed_by_an_opaque_piece_percent": 34, "daylight_through_a_10_nm_film_percent": 26, "width_of_hyperbolic_range_eV": 0.0, "absorption_of_a_small_sphere_in_water_um2_per_um3": {"400 to 700 nm": 16, "700 to 1350 nm": 4.3}, "mean_interband_ε2_from_800_to_2500_nm": 45}, "structure": {"cell": {"a": 4.578, "b": 5.579, "c": 6.616, "beta": 94.44}, "sites": [["Sc", "1a", 0, 0, 0], ["Pt", "2j", 0.5, 0.2555, 0], ["Pt", "4o", 0.1712, 0.253, 0.3388], ["Cu", "1b", 0, 0.5, 0], ["Cu", "2m", 0.3385, 0, 0.6642], ["Cu", "2n", 0.328, 0.5, 0.6742]], "relaxed_in": "r²SCAN", "starting_structure": "a calculated one from the Alexandria database"}, "ground_state": {"method": "r²SCAN", "program": "dft", "energy_above_hull_meV_per_atom": 58, "magnetic_order": "none"}, "notes_on_the_results": {"notes": ["The free electrons' plasma energy is 5.11 eV (5.6 at 33° from a, 5.1 along b and 4.5 at 37° from c). The plasmon is given for light polarised in the direction in which the crystal conducts best. That polarisation's ε₁ first rises through zero at 8.33 eV, but with an ε₂ of 3.4 that is too damped to count as a plasmon. With such a loss a zero counts only if its width is under a fifth of its energy, and this one's width is more than that energy. That polarisation has no plasmon up to 24 eV.", "For light polarised in the direction in which the crystal conducts best, the ε₂ of the transitions between bands is already over 1 at 0.3 eV, the lowest energy that is looked at, so no onset is given.", "At 633 nm, depending on the polarisation, the reflectance runs from 59 to 64%, a contrast of 5 points.", "The absorption of a small sphere of it in water has no strong, clear peak between 0.5 and 5 eV, but rises to 72 μm² per μm³ by 5 eV. The sphere's plasmon needs ε₁ near −3.5 and a small ε₂.", "From 7.86 eV to 8 eV, the highest that is looked at, ε₁ is negative for one polarisation and positive for another, and that is the widest of several such stretches. But to count as hyperbolic it has to be larger in size than ε₂ in both, and no such range is 0.05 eV wide. Within that stretch it comes nearest at 7.99 eV, where ε is −0.35 + 3.4i at 29° from c and 0.13 + 3.7i at 34° from a."]}, "run_times": {"this_property": ["r²SCAN single point with independent-particle optics (12 atoms, 350 k-points, 175-point k-mesh for the optics, 199 bands, k·p interpolation between the k-points): 93 s on 16 vCPUs (Intel Xeon)."]}}